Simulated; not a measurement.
{"material": "amorphous SiO₂/largely crystalline HfO₂ with an oxide layer of 50% Mg and 50% Nb", "family": "dipole layers between amorphous silica and largely crystalline hafnia", "design": {"dopant": "Nb", "codopant": "Mg", "share": 50}, "added_cations_1e14_per_cm2": {"Mg": 3.63, "Nb": 3.63}, "method": "Learned potentials made this structure. NEP89 quenched the two films, and PET-MAD relaxed them, and then, with every mass set to 25 u, melted the middle of the stack at 5000 K, held it at 3200 K for 4.5 ps, cooled it to 1400 K in 9 ps and then to 100 K, and relaxed it. r²SCAN at 500 eV (PAW, Γ point, dipole correction) then relaxed it for up to 12 steps, towards 0.12 eV/Å. Atoms tagged 0 stayed where the potentials put them, and those tagged 2 moved as one body. The undoped stacks' and crystalline oxides' values were calculated beforehand in the DFT code, with the same PAW files. A threshold shift is the vacuum step of a blank, which is the same stack with a layer of HfO₂, less this stack's.", "check_against_measurements": "This method missed its check: for six elements, differences between mean shifts were 0.32 V off, where 0.25 was allowed and predicting no change gives 0.44. That supports a large change's direction, and not its size. The other quantities are unchecked. No measured shift was compared for Nb.", "limits": "There is no silicon channel, gate metal or fixed charge, and the layer was put at the interface by hand. The potentials have no explicit long-range electrostatics. PET-MAD's energies favour large dipoles more than r²SCAN's do, so it probably exaggerates differences between layers. The slab's free faces can set its gap. The melt's height is fixed by an assumed volume for each oxide, which the added thickness mostly repeats.", "note": "This is one small glass. Its step scatters from glass to glass by 0.6 to 1.2 V, depending on the layer, so only the mean of many is a prediction. A state's shares are as the DFT code divides it among the atoms, and another division would give other shares.", "zero_of_the_shifts": "The blank only adds HfO₂ to HfO₂, which should shift nothing, yet its vacuum step lies 0.26 ± 0.05 V from that of the stack with no layer, for an unknown cause. So the zero of these shifts is unsure by about that much, and those from the blank were mostly more negative than the measured ones. This layer's mean shift is negative from the blank and positive from the stack with no layer, so the calculation doesn't show which way it moves a threshold.", "threshold_shift_of_all_cells_V": {"mean": -0.062, "standard_error": 0.082, "cells": 128, "mean_from_the_stack_with_no_layer": 0.203}, "r2SCAN": {"vacuum_step_hafnia_less_silica_eV": -3.127, "slab_gap_eV": 2.183, "highest_filled_state_shares": {"O": 0.95, "Si": 0.03, "Hf": 0.0, "Mg": 0.02, "Nb": 0.0}, "lowest_empty_state_shares": {"O": 0.3, "Si": 0.01, "Hf": 0.03, "Mg": 0.0, "Nb": 0.66}, "threshold_shift_V": 1.303, "largest_force_left_eV_per_angstrom": 0.114, "dopants": {"Mg": {"effective_coordination_number": 3.67, "oxygen_bond_angstrom": 1.977, "share_of_its_oxygens_on_Si": 0.44, "share_of_its_oxygens_on_Hf": 0.44}, "Nb": {"effective_coordination_number": 4.4, "oxygen_bond_angstrom": 1.912, "share_of_its_oxygens_on_Si": 0.22, "share_of_its_oxygens_on_Hf": 0.56}}, "Si_O_Si_bridges": 43, "oxygens_on_one_Si": 10, "O_O_bonds": 0}, "structure_from_the_learned_potentials": {"cell_angstrom": [10.5, 10.5, 29.0], "elements": "O Si O O O O O O Si Si O O O Si O O O Si O O Si O O O Si Si O Si Si Si Si O O O O O O Si Si O Si O Si O O O O O Si Si O O O Si O O O Si O O Si O Si O O Si Si O O O O O Hf O O O Hf O O O O O O O O O Hf O Hf O O O O O O O Hf O O O O O Hf O Hf O O O Hf O Hf Hf Hf O O O Hf O Hf Hf O O O Hf Hf O Hf O Hf O O Hf O O O Hf O Hf Hf Hf O Hf O O O O O Mg O O O O Mg O O O Nb O O Nb O O Mg Nb Mg Nb", "tags": "1100001100011111010100011011000110001000100101011100010010010101011010002121112222112222121221221112211112122222121211112112212221221111121221111111111111111111111111", "positions_angstrom": [[9.637, 4.311, 12.067], [0.801, 1.136, 9.404], [7.84, 9.416, 5.74], [8.157, 5.403, 7.529], [1.144, 0.239, 5.987], [3.814, 4.537, 5.727], [6.919, 8.934, 10.473], [6.531, 0.976, 9.887], [5.002, 1.686, 6.262], [2.759, 5.348, 6.69], [5.724, 2.92, 5.516], [5.299, 2.39, 12.945], [4.419, 9.924, 9.92], [4.094, 1.464, 13.348], [7.058, 4.493, 11.56], [6.958, 4.155, 18.072], [7.448, 3.324, 9.038], [8.532, 5.242, 11.332], [1.737, 1.59, 8.109], [2.995, 8.486, 11.588], [8.158, 5.497, 5.902], [0.932, 2.723, 5.789], [3.029, 6.828, 6.108], [9.093, 5.191, 9.817], [8.259, 8.42, 11.283], [9.995, 9.21, 8.792], [9.552, 8.704, 10.307], [10.045, 2.688, 11.773], [6.322, 9.556, 6.306], [4.019, 7.942, 6.724], [8.679, 4.283, 8.58], [5.472, 5.834, 9.983], [8.298, 6.816, 11.671], [1.177, 5.092, 6.589], [6.14, 9.698, 7.924], [0.122, 8.522, 5.744], [8.732, 1.863, 12.094], [4.744, 5.787, 8.586], [5.435, 4.437, 5.971], [9.903, 0.354, 8.842], [5.443, 4.652, 11.125], [5.652, 0.36, 5.646], [0.051, 3.935, 6.367], [0.822, 3.533, 15.052], [9.838, 3.474, 7.761], [5.171, 3.279, 10.216], [8.956, 8.503, 7.78], [1.798, 0.147, 10.278], [3.147, 9.959, 10.994], [6.122, 2.394, 9.202], [4.578, 7.365, 8.161], [5.369, 8.294, 5.892], [9.338, 4.465, 5.413], [8.026, 9.093, 14.427], [8.583, 6.984, 5.502], [2.973, 9.179, 6.633], [0.192, 2.379, 10.27], [1.333, 9.26, 6.591], [5.412, 1.902, 7.808], [0.817, 2.382, 12.701], [9.041, 8.372, 6.158], [6.072, 2.448, 16.105], [1.845, 1.586, 6.489], [8.246, 9.104, 12.815], [5.596, 4.886, 7.533], [1.234, 2.16, 14.236], [5.994, 9.961, 9.549], [3.397, 1.702, 6.08], [4.746, 0.482, 14.597], [3.217, 5.222, 8.273], [0.969, 8.95, 8.147], [6.674, 5.241, 5.272], [6.497, 7.688, 23.301], [1.759, 7.606, 18.035], [10.453, 5.949, 23.675], [8.492, 5.513, 16.365], [8.147, 9.447, 18.514], [1.847, 0.79, 18.038], [2.395, 9.445, 23.722], [5.2, 9.437, 23.671], [2.714, 4.19, 21.898], [10.494, 4.201, 21.712], [4.121, 9.387, 19.729], [9.4, 2.347, 20.039], [2.396, 5.94, 23.716], [7.97, 0.691, 21.91], [6.496, 0.688, 23.298], [7.642, 9.442, 23.728], [10.371, 4.511, 16.358], [0.0, 0.692, 21.715], [9.708, 7.968, 17.912], [10.446, 2.452, 23.666], [2.719, 0.69, 21.907], [4.106, 7.404, 14.525], [5.25, 7.682, 21.713], [7.972, 7.695, 21.917], [2.902, 5.857, 18.426], [6.648, 9.43, 19.865], [9.497, 0.619, 17.98], [5.243, 4.187, 21.705], [2.39, 2.444, 23.717], [1.852, 9.189, 16.176], [5.485, 0.697, 19.571], [9.391, 9.409, 20.068], [2.844, 9.614, 18.012], [0.002, 7.706, 21.722], [1.472, 5.954, 19.956], [7.966, 4.196, 21.905], [3.834, 5.939, 22.188], [7.637, 2.442, 23.716], [9.084, 5.945, 22.201], [1.246, 4.194, 23.295], [0.4, 4.224, 19.693], [5.249, 0.684, 21.71], [4.102, 6.011, 20.072], [5.199, 5.933, 23.667], [5.502, 7.661, 19.518], [1.442, 9.483, 19.671], [0.394, 7.729, 19.663], [8.074, 5.905, 18.415], [5.195, 2.44, 23.664], [0.63, 6.38, 15.729], [6.576, 5.91, 19.795], [1.252, 7.695, 23.305], [1.246, 0.694, 23.299], [4.183, 2.331, 20.076], [3.835, 9.441, 22.194], [7.642, 5.938, 23.726], [9.079, 2.445, 22.192], [4.389, 0.867, 17.775], [10.452, 9.453, 23.686], [3.83, 2.441, 22.187], [6.999, 0.603, 17.955], [6.664, 2.376, 19.769], [1.379, 4.576, 17.766], [8.203, 2.418, 18.398], [1.436, 2.56, 19.734], [6.492, 4.189, 23.293], [0.414, 0.78, 19.538], [9.088, 9.445, 22.206], [2.72, 7.693, 21.91], [5.452, 4.094, 19.588], [5.097, 9.261, 16.647], [9.368, 6.145, 19.989], [7.513, 3.94, 14.134], [8.748, 2.839, 16.383], [7.104, 7.708, 18.042], [2.994, 2.4, 18.419], [3.552, 0.509, 12.181], [9.463, 8.812, 15.222], [0.458, 0.97, 14.941], [5.79, 5.579, 15.912], [3.796, 7.037, 12.51], [4.401, 7.142, 17.764], [4.002, 4.145, 18.204], [9.46, 4.207, 18.32], [5.685, 0.595, 16.142], [7.556, 10.5, 15.233], [2.864, 2.093, 14.206], [5.312, 7.453, 15.81], [4.487, 5.254, 12.227], [6.891, 8.013, 14.868], [9.318, 1.002, 15.794], [0.403, 8.085, 16.291], [7.129, 2.694, 12.622], [7.068, 4.152, 15.804]]}, "structure_after_r2SCAN": {"cell_angstrom": [10.5, 10.5, 29.0], "elements": "O Si O O O O O O Si Si O O O Si O O O Si O O Si O O O Si Si O Si Si Si Si O O O O O O Si Si O Si O Si O O O O O Si Si O O O Si O O O Si O O Si O Si O O Si Si O O O O O Hf O O O Hf O O O O O O O O O Hf O Hf O O O O O O O Hf O O O O O Hf O Hf O O O Hf O Hf Hf Hf O O O Hf O Hf Hf O O O Hf Hf O Hf O Hf O O Hf O O O Hf O Hf Hf Hf O Hf O O O O O Mg O O O O Mg O O O Nb O O Nb O O Mg Nb Mg Nb", "tags": "1100001100011111010100011011000110001000100101011100010010010101011010002121112222112222121221221112211112122222121211112112212221221111121221111111111111111111111111", "positions_angstrom": [[9.722, 4.291, 12.043], [0.825, 1.109, 9.387], [7.84, 9.416, 5.74], [8.157, 5.403, 7.529], [1.144, 0.239, 5.987], [3.814, 4.537, 5.727], [6.964, 8.904, 10.433], [6.556, 0.96, 9.891], [5.002, 1.686, 6.262], [2.759, 5.348, 6.69], [5.724, 2.92, 5.516], [5.534, 2.16, 12.803], [4.45, 9.865, 9.903], [4.303, 1.295, 13.235], [7.121, 4.44, 11.51], [7.24, 3.978, 17.864], [7.448, 3.324, 9.038], [8.588, 5.208, 11.321], [1.737, 1.59, 8.109], [2.991, 8.393, 11.523], [8.158, 5.497, 5.902], [0.932, 2.723, 5.789], [3.029, 6.828, 6.108], [9.131, 5.175, 9.81], [8.306, 8.366, 11.208], [9.995, 9.21, 8.792], [9.615, 8.644, 10.284], [10.24, 2.692, 11.764], [6.322, 9.556, 6.306], [4.019, 7.942, 6.724], [8.679, 4.283, 8.58], [5.463, 5.817, 9.995], [8.324, 6.779, 11.662], [1.177, 5.092, 6.589], [6.14, 9.698, 7.924], [0.122, 8.522, 5.744], [9.023, 1.78, 12.21], [4.744, 5.787, 8.586], [5.435, 4.437, 5.971], [9.903, 0.354, 8.842], [5.492, 4.604, 11.103], [5.652, 0.36, 5.646], [0.051, 3.935, 6.367], [1.116, 3.318, 15.01], [9.838, 3.474, 7.761], [5.192, 3.246, 10.206], [8.956, 8.503, 7.78], [1.816, 0.103, 10.256], [3.158, 9.87, 10.937], [6.134, 2.371, 9.182], [4.578, 7.365, 8.161], [5.369, 8.294, 5.892], [9.338, 4.465, 5.413], [8.266, 8.968, 14.29], [8.583, 6.984, 5.502], [2.973, 9.179, 6.633], [0.259, 2.38, 10.235], [1.333, 9.26, 6.591], [5.412, 1.902, 7.808], [1.114, 2.498, 12.587], [9.041, 8.372, 6.158], [6.291, 2.27, 15.93], [1.845, 1.586, 6.489], [8.376, 9.102, 12.695], [5.596, 4.886, 7.533], [1.528, 2.031, 14.071], [6.019, 9.94, 9.532], [3.397, 1.702, 6.08], [4.963, 0.26, 14.436], [3.217, 5.222, 8.273], [0.969, 8.95, 8.147], [6.674, 5.241, 5.272], [6.853, 7.516, 23.05], [2.059, 7.42, 17.77], [10.809, 5.777, 23.423], [8.73, 5.349, 16.154], [8.466, 9.284, 18.27], [2.148, 0.612, 17.772], [2.751, 9.274, 23.47], [5.556, 9.265, 23.42], [3.069, 4.018, 21.646], [10.85, 4.029, 21.46], [4.452, 9.214, 19.513], [9.728, 2.172, 19.796], [2.751, 5.768, 23.464], [8.325, 0.519, 21.659], [6.851, 0.517, 23.046], [7.997, 9.27, 23.476], [10.621, 4.401, 16.156], [0.356, 0.52, 21.463], [10.031, 7.833, 17.658], [10.801, 2.281, 23.414], [3.075, 0.518, 21.655], [4.334, 7.283, 14.384], [5.606, 7.51, 21.462], [8.328, 7.523, 21.666], [3.207, 5.691, 18.198], [6.99, 9.262, 19.639], [9.797, 0.466, 17.731], [5.599, 4.015, 21.454], [2.745, 2.273, 23.465], [2.172, 9.021, 15.934], [5.805, 0.52, 19.334], [9.727, 9.247, 19.817], [3.171, 9.446, 17.745], [0.358, 7.534, 21.47], [1.811, 5.79, 19.747], [8.322, 4.024, 21.653], [4.189, 5.768, 21.937], [7.992, 2.27, 23.465], [9.44, 5.773, 21.95], [1.602, 4.022, 23.043], [0.72, 4.064, 19.433], [5.604, 0.512, 21.459], [4.432, 5.832, 19.832], [5.554, 5.761, 23.415], [5.832, 7.501, 19.282], [1.772, 9.309, 19.406], [0.726, 7.558, 19.402], [8.361, 5.727, 18.191], [5.55, 2.268, 23.412], [0.872, 6.24, 15.466], [6.894, 5.739, 19.574], [1.607, 7.523, 23.053], [1.602, 0.522, 23.048], [4.5, 2.16, 19.834], [4.191, 9.269, 21.942], [7.997, 5.766, 23.474], [9.435, 2.274, 21.94], [4.676, 0.709, 17.57], [10.807, 9.281, 23.434], [4.186, 2.269, 21.936], [7.289, 0.432, 17.746], [6.98, 2.204, 19.547], [1.636, 4.49, 17.542], [8.502, 2.237, 18.167], [1.753, 2.4, 19.457], [6.847, 4.018, 23.042], [0.735, 0.605, 19.266], [9.444, 9.274, 21.954], [3.076, 7.521, 21.658], [5.749, 3.923, 19.34], [5.34, 9.103, 16.513], [9.703, 5.979, 19.731], [7.688, 3.793, 13.943], [8.976, 2.685, 16.155], [7.415, 7.54, 17.821], [3.312, 2.213, 18.16], [3.592, 0.389, 12.139], [9.731, 8.686, 15.01], [0.742, 0.778, 14.641], [6.039, 5.434, 15.747], [3.832, 6.936, 12.411], [4.702, 6.977, 17.559], [4.282, 3.973, 17.97], [9.741, 4.026, 18.096], [5.959, 0.416, 15.94], [7.811, 10.359, 15.105], [3.153, 1.997, 14.143], [5.569, 7.291, 15.634], [4.546, 5.145, 12.24], [7.155, 7.872, 14.728], [9.592, 0.911, 15.479], [0.7, 7.947, 16.038], [7.32, 2.545, 12.418], [7.28, 3.975, 15.609]]}, "run_times": ["melt and quench of 2 cells with the learned potential PET-MAD, 64 runs (166 atoms): 3,460 to 5,289 s each on 4 vCPUs (AMD EPYC).", "r²SCAN relaxation, 128 runs (166 atoms): 103 to 1,461 s each on 16 vCPUs (AMD EPYC, Intel Xeon).", "HSE06 single point, 4 runs (166 atoms): 423 to 511 s each on 16 vCPUs (AMD EPYC)."]}